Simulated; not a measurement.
{"step": "Sc(CH3CH(CH2)CH3)I2* → Sc(CH3C(CH2)CH3)I2* + H*", "abbreviations": {"CH3CH(CH2)CH3": "isobutyl, C4H9"}, "face": "Al₃Sc(111)", "about": "Part of a network of reactions for the thermal atomic layer deposition of Al3Sc on itself. The slab was cut from the crystal at rev-vdW-DF2's lattice (a = 4.094 Å), and is 7.3 Å thick, with its lowest 50% of atoms held and Al and Sc outermost. In rev-vdW-DF2 it had the lowest surface energy of 9 endings of 5 low-index faces that aren't polar, each in its smallest cell, at chemical potentials midway between those of the film's equilibria with its two neighbouring solids. In rev-vdW-DF2's tests of this slab with Cl, CO and an adatom, a finer k-mesh than the energies' moved an energy of adsorption by up to 0.03 eV (2.3%), a wider cell (where the site was the same) by 0.04 eV (2.8%), and more held layers by 0.11 eV (7.6%), where the percentages are of those energies' mean size.", "method": "Plane-wave PAW DFT in our DFT code. rev-vdW-DF2 made the structures and vibrations, from starts that learned potentials proposed, and r²SCAN+rVV10, optB88-vdW and RPBE are single points on those structures. optB88-vdW is close kin to rev-vdW-DF2, so their agreement shows little, and RPBE has no dispersion, so it binds large fragments too weakly. A star marks what is adsorbed. Each fragment is alone in its cell on a clean face, where a film that grows is crowded and rough. Energies are electronic, with no zero-point energy unless they say so. The slab is Al48Sc16, with its lowest 32 atoms held, in a cell of 1.16 nm² by 25 Å, with a dipole correction. Its k-mesh is 2×2 shifted for structures and 3×3 shifted for energies, which are extrapolated from a Gaussian smearing of 0.2 eV. Each energy had a search for lower electronic states. rev-vdW-DF2's also tested for a magnet, and the other methods have spin only where it found one. Wavenumbers are with the slab held still, so by the reduced mass the stretch of a bond to one of its atoms is too low, by up to about half where that atom is much the lighter. Reactants and products are each at their lowest found, and apart, from runs that aren't among those timed here. Atoms count as bonded within 1.22 times the sum of their covalent radii plus 0.1 Å, and hollows of different stacking aren't told apart.", "search": "The learned potential PET-MAD began 18 scans and 40 guesses with the bonds half made, and refined the lowest, which it also tried at 24 other places. Another learned potential climbed from 32 copies of the lowest tops. DFT tried 4 of the lowest paths, and a lower one may exist. Moves between sites and conformers are taken to be faster than the step. One calculator jumped between all these structures, which is the likely cause of any warning on its trajectory's energy.", "known_errors": ["Against 15 barriers of small molecules on Ru, Rh, Ir and NiAl, derived from measurements (three are those of functionals that match molecular beams, one of them RPBE), the mean absolute error was 0.41 eV (46% of the mean size) in rev-vdW-DF2, 0.50 (55%) in r²SCAN+rVV10, 0.35 (39%) in optB88-vdW and 0.16 (18%) in RPBE. On average rev-vdW-DF2 put the 7 from the gas 0.56 eV (77%) too low, the 5 splittings on the surface 0.29 eV (31%) too low and the 3 recombinations 0.28 eV (22%) too high. In rev-vdW-DF2, 29 differences between them of over 0.2 eV (0.87 on average) were 58% off, and 86% had the right sign. So rev-vdW-DF2 missed our pass mark (0.2 eV and 25%, with differences under 50% off and 85% right in sign). RPBE met it. Trends between faces are barely tested. No measured case had a halogen, a precursor or a large ligand, or was on Mo or a silicide.", "In all 26 whole reactions that were checked against tabulated enthalpies (of metal halides, carbonyls and RuO₄), all four methods put the way from the gaseous precursor to the film too far uphill, by a mean 1.6 to 1.9 eV a molecule (47% to 57% of the mean size). Their spread doesn't show this error, and how it's shared among the steps is unknown.", "A random 162 steps were searched again on PET-MAD alone, about three times as hard and from another seed. In rev-vdW-DF2 its top was over 0.1 eV lower (about 14% of a typical barrier) in 24, and that much higher in 11. Only 10 of the lower ones were converged saddles that lead to the products, and those were at most 0.5 eV lower.", "As a test of the program alone, VASP made r²SCAN+rVV10 single points on the same structures for 1099 steps of smaller fragments without spin. Its barriers differed from our DFT code's by a mean 0.004 eV (0.6% of their mean size), and by at most 0.03."], "outcome": "The top is a saddle that was converged on DFT's forces, with a negative curvature along its mode. DFT relaxations from its two sides gave the structures before and after it. Those could stop at 0.05 eV/Å, so either may be a shelf and no true minimum.", "top_above_the_reactants_eV": {"rev-vdW-DF2": 0.62, "r²SCAN+rVV10": 0.68, "optB88-vdW": 0.64, "RPBE": 0.75, "range": "0.13 eV, 19% of their mean size (0.06 eV without RPBE)"}, "reaction_energy_eV": {"rev-vdW-DF2": 0.01, "r²SCAN+rVV10": -0.03, "optB88-vdW": -0.01, "RPBE": 0.01, "range": "0.04 eV, of values near zero (0.04 eV without RPBE)", "signs": "too near zero to tell"}, "rates": {"about": "By transition-state theory, at kT/h over the highest in free energy of the top and the two sides, with no tunnelling, diffusion or count of equivalent paths. Where two fragments meet, a constant is per site, and is to be multiplied by both coverages. The adsorbate's atoms vibrate harmonically on a rigid slab, with imaginary modes and those under 50 cm⁻¹ raised to that, which understates the entropy of what is loosely bound.", "°C": [200, 300, 400], "forward": {"rev-vdW-DF2_zero_point_change_to_the_top_eV": -0.15, "rev-vdW-DF2_prefactor_over_the_top_at_300_°C_per_s": "4.7e+12", "log10_rate_constant_per_s": {"rev-vdW-DF2": [7.7, 8.6, 9.3], "r²SCAN+rVV10": [7.0, 8.0, 8.8], "optB88-vdW": [7.4, 8.4, 9.1], "RPBE": [6.2, 7.4, 8.2], "range": [1.5, 1.2, 1.1], "range_without_RPBE": [0.7, 0.6, 0.5]}}, "backward": {"rev-vdW-DF2_zero_point_change_to_the_top_eV": -0.02, "rev-vdW-DF2_prefactor_over_the_top_at_300_°C_per_s": "1.8e+12", "log10_rate_constant_per_s": {"rev-vdW-DF2": [5.9, 7.1, 7.8], "r²SCAN+rVV10": [4.9, 6.2, 7.1], "optB88-vdW": [5.6, 6.8, 7.6], "RPBE": [4.5, 5.8, 6.8], "range": [1.4, 1.3, 1.0], "range_without_RPBE": [1.0, 0.9, 0.7]}}}, "in_rev-vdW-DF2": {"apart": {"Sc(CH3CH(CH2)CH3)I2*": "Sc to 3 Al and 1 Sc; C to 1 Sc; H to 1 Sc; I to 1 Sc (×2)", "Sc(CH3C(CH2)CH3)I2*": "Sc to 3 Al; I to 1 Sc (×2)", "H*": "H to 2 Al and 1 Sc"}, "along_the_path": {"before": {"eV_against_the_top_on_the_structures_mesh": -0.37, "parting_C5–H6_Å": 1.17, "bonded": "Sc to 3 Al; I to 1 Sc (×2)"}, "top": {"eV_against_the_top_on_the_structures_mesh": 0.0, "parting_C5–H6_Å": 1.69, "bonded": "Sc to 3 Al; H to 1 Al; I to 1 Sc (×2)"}, "after": {"eV_against_the_top_on_the_structures_mesh": -0.29, "parting_C5–H6_Å": 2.75, "bonded": "Sc to 3 Al; H to 1 Al and 1 Sc; I to 1 Sc (×2)"}}, "at_the_top": {"bonds_to_the_slab_Å": {"Sc1–Al(s)": [2.84, 2.9, 2.99], "H6–Al(s)": [1.98], "I15–Sc(s)": [2.98], "I16–Sc(s)": [2.95]}, "own_bonds_Å": {"Sc1–C2": 2.32, "Sc1–C5": 2.62, "C2–C5": 1.41, "Sc1–H6": 1.94, "C5–C7": 1.51, "C5–C11": 1.51, "Sc1–I15": 2.86, "Sc1–I16": 2.9}, "bader_charge_e": -0.54, "bader_charges_e": {"Sc1": 1.5, "C2": -0.29, "C5": -0.04, "C7": 0.03, "C11": -0.02, "I15": -0.63, "I16": -0.65}, "work_function_eV": {"clean": 4.43, "with_it": 4.19}, "d_band_centre_of_the_bonded_atoms_when_clean_eV": 1.95, "largest_move_of_a_slab_atom_Å": 0.28, "wavenumbers_cm-1": "648i 19 26 44 56 68 76 82 84 101 123 157 186 201 224 237 263 375 384 408 548 605 738 761 824 919 949 992 1023 1066 1243 1314 1316 1355 1367 1409 1420 1432 1466 1476 2805 2914 2919 2964 2974 3007 3023 3096", "structure_Å": "Sc1 0.00 0.00 2.21; C2 1.10 0.85 4.07; H3 0.83 1.91 4.08; H4 0.66 0.23 4.85; C5 2.28 0.43 3.42; H6 1.90 -0.24 1.92; C7 3.01 -0.80 3.90; H8 3.65 -1.23 3.11; H9 3.67 -0.52 4.75; H10 2.32 -1.58 4.25; C11 3.16 1.51 2.84; H12 3.80 1.94 3.62; H13 2.57 2.33 2.41; H14 3.87 1.08 2.09; I15 -0.41 -2.76 2.85; I16 -2.42 1.43 2.93; Al(s) 0.27 1.86 -0.11; Al(s) 1.74 -0.69 0.00; Al(s) -1.17 -0.63 -0.30; Sc(s) 0.20 -3.14 -0.04; Sc(s) -2.63 1.81 0.01"}}, "run_times": ["a search for a fragment's poses with the learned potential PET-MAD (80 atoms): 658 s on 16 vCPUs (AMD EPYC).", "a search for a step's saddles with the learned potential PET-MAD (80 atoms): 1,039 s on 16 vCPUs (AMD EPYC).", "rev-vdW-DF2 search for a saddle and its ends in our DFT code, with the learned potential PET-MAD choosing the steps, 2 runs (80 atoms): 298 to 562 s each on 16 vCPUs (AMD EPYC).", "rev-vdW-DF2 relaxation of a slab in our DFT code (64 atoms): 17 s on 16 vCPUs (AMD EPYC).", "rev-vdW-DF2 single point on a slab in our DFT code, with a search for lower electronic states, 3 runs (64 to 80 atoms): 14 to 287 s each on 16 vCPUs (AMD EPYC, Intel Xeon).", "r²SCAN+rVV10 single point on a slab in our DFT code, with a search for lower electronic states, 2 runs (64 to 80 atoms): 59 to 236 s each on 16 vCPUs (AMD EPYC).", "optB88-vdW single point on a slab in our DFT code, with a search for lower electronic states, 2 runs (64 to 80 atoms): 23 to 68 s each on 16 vCPUs (AMD EPYC).", "RPBE single point on a slab in our DFT code, with a search for lower electronic states, 2 runs (64 to 80 atoms): 12 to 40 s each on 16 vCPUs (AMD EPYC, Intel Xeon).", "searches for saddles and their ends with a learned potential, and not DFT (80 atoms): 15 s on one shared H100.", "rev-vdW-DF2 force constants of an adsorbate by finite differences in our DFT code, 3 runs (80 atoms): 310 to 999 s each on 16 vCPUs (AMD EPYC, Intel Xeon)."]}